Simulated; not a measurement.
{"formula": "Li2CaPaF8", "space_group": "I-4", "property": "orbital make-up of the electronic states", "method": {"name": "r²SCAN, with Löwdin's projections of the states", "program": "our DFT code", "known_error": "In our tests on 61 crystals, our DFT code and VASP agreed within 0.05 eV on a centre and 1 point on a share nine times in ten, but another choice of orbitals often changes a share by 10 to 60% of itself, and typically moves a centre by 0.1 eV, or by 0.3 for an early metal's d and 0.7 for a metal's p."}, "notes": ["Our DFT code projects the states on free atoms' orbitals, made orthogonal by Löwdin's method, and our own script averages over energy, so counts and shares are approximate.", "A shell's centre is the mean energy of the middle 80% of its filled states, over all its element's atoms, and its marks are the means around their 10% and 90% points. Its count includes its share of the bonds, so a formally empty shell has one too.", "What a shell has below the lowest energy that is counted, as in the 2s bands of N, O and F, is left out, so its count can be short.", "Energies are from the valence-band top, and states are counted down to −12 eV. A shell may have gaps between its marks, so its centre is a mean and needn't be a level. Weight in a distant band can pull a mark far out, and the centre too.", "In reality the 5f states of Pa are much changed by spin–orbit coupling and by correlation, which are left out, so their figures are only a rough guide.", "The shares of the highest filled and the lowest empty state are means over any states that are degenerate with them. Those within 0.3 eV can differ, since a flatter band nearby can outweigh that state.", "The rest of the states lies in shells that aren't named, such as most elements' outer s, or in no orbital, as between the atoms. Most metals' empty p shells aren't projected on, so their neighbours' counts and shares take in part of that weight.", "The empty d shell of Ca is projected on for the shares, and not for the counts.", "The d shells of Ca and Pa are wide enough to take in part of the neighbours' states, so their weight in the filled states can be too high.", "The remaining notes are on the crystal's structure and ground state.", "Few compounds of Pa have been made, so a missing competing phase is likelier than usual.", "A partly filled 5f shell has several states in r²SCAN, and a calculation can end in one that is up to 0.1 eV per atom above the lowest, with another gap and another ranking of the magnetic orders.", "r²SCAN puts the filled 5f levels of protactinium too high and the empty ones too low, so the real gap may be much wider than r²SCAN's, as it was by 1.5 to 2 eV in our tests of three dioxides.", "With spin–orbit coupling a gap in r²SCAN is usually too narrow, so it needn't be nearer the real one than the gap without.", "r²SCAN can choose the wrong magnetic order, or give one to a crystal that really has none."], "caution": "The crystal's structure or ground state is in some doubt; see the notes after the results.", "values": {"filled_shells": {"Pa 6d": {"electrons_per_atom": 1.1, "centre_eV": -7.62, "lower_mark_eV": -8.0, "upper_mark_eV": -6.7}, "Pa 5f": {"electrons_per_atom": 1.6, "centre_eV": -2.51, "lower_mark_eV": -7.1, "upper_mark_eV": 0.0}, "F 2p": {"electrons_per_atom": 5.6, "centre_eV": -6.53, "lower_mark_eV": -7.7, "upper_mark_eV": -5.6}}, "shares_within_0.3_eV_of_the_valence_band_top_percent": {"Pa 5f": 95, "F 2p": 4, "the rest": 1}, "shares_within_0.3_eV_of_the_conduction_band_bottom_percent": {"Pa 5f": 93, "F 2p": 5, "Pa 6d": 1, "the rest": 1}, "shares_of_the_highest_filled_state_percent": {"Pa 5f": 95, "F 2p": 4, "the rest": 1}, "shares_of_the_lowest_empty_state_percent": {"Pa 5f": 92, "F 2p": 4, "Pa 6d": 1, "the rest": 1}, "other_spins_edge_below_the_valence_band_top_eV": 5.37, "other_spins_edge_above_the_conduction_band_bottom_eV": 0.64, "top_and_bottom_have_opposite_spins": false}, "structure": {"cell": {"a": 5.229, "c": 11.032}, "sites": [["Li", "2a", 0, 0, 0], ["Li", "2c", 0, 0.5, 0.25], ["Ca", "2b", 0, 0, 0.5], ["Pa", "2d", 0, 0.5, 0.75], ["F", "8g", 0.1575, 0.276, 0.9173], ["F", "8g", 0.1609, 0.7784, 0.3267]], "relaxed_in": "r²SCAN", "starting_structure": "a calculated one, made by putting other elements into a structure from the Materials Project or the Crystallography Open Database and relaxing it with the learned potential PET-OMat"}, "ground_state": {"method": "r²SCAN", "program": "our DFT code", "energy_above_hull_meV_per_atom": 0, "magnetic_order": "ferromagnetic", "kind_of_order_is_decided_in_this_method": false}, "notes_on_the_results": {"notes": ["The remaining notes are on the crystal's structure and ground state.", "The ground state's moments on protactinium are the spins alone, without the orbital moments that spin–orbit coupling brings. The real moments on protactinium, and their order, may be quite different, or they may vanish.", "The magnetic order is undecided, since the lowest states are too close to rank with confidence."]}, "run_times": {"this_property": ["Our DFT code, r²SCAN single point with density of states, 2 runs (12 atoms, 6×6×6 k-mesh, 12×12×12 k-mesh for the density of states, spin-polarised): 68 to 80 s each on 16 vCPUs (Intel Xeon).", "Of these, the runs added for the analysis of the shells (methods run: r²SCAN) used 18 vCPU-minutes.", "Of these, the runs added for the analysis of the band edges (methods run: r²SCAN) used 21 vCPU-minutes.", "A calculation may also rest on runs that weren't added for it."]}}